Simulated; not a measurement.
{"formula": "ScPt5Al2", "space_group": "I4/mmm", "property": "Bader charges", "method": {"name": "r²SCAN, with Bader's analysis of the density", "program": "our DFT code", "known_error": "In our tests on over 100 crystals, our DFT code's and VASP's mean charges of an element differed by 0.01 e in the median, and by about 0.3 e at most, in perchlorates, where our DFT code's match a calculation with all the electrons."}, "notes": ["Sites are numbered by element in the order of the structure's list, and are given only where an element's atoms differ by 0.05 e or more.", "A Bader charge is not an oxidation state: in a salt it's usually smaller, and in an alloy it also counts how the atoms share the space.", "Our own script averages the atoms' charges, and gives any maximum of the density on a bond between two like atoms of a non-metal or metalloid to those atoms.", "Electrons between the atoms, as in an electride, count as an atom's unless the density has a maximum there.", "The values leave out spin–orbit coupling."], "structure": {"cell": {"a": 4.025, "c": 14.864}, "sites": [["Sc", "2a", 0, 0, 0], ["Pt", "2b", 0, 0, 0.5], ["Pt", "8g", 0, 0.5, 0.1393], ["Al", "4e", 0, 0, 0.2522]], "relaxed_in": "r²SCAN", "starting_structure": "a calculated one, made by putting other elements into a structure from the Materials Project or the Crystallography Open Database and relaxing it with the learned potential PET-OMat"}, "values": {"mean_charges_e": {"Sc": 1.73, "Pt": -1.24, "Al": 2.24}, "charges_of_unlike_sites_e": {"Pt1": -0.65, "Pt2": -1.39}, "mean_basin_volumes_Å3": {"Sc": 9.5, "Pt": 20.4, "Al": 4.4}}, "ground_state": {"method": "r²SCAN", "program": "our DFT code", "energy_above_hull_meV_per_atom": 0, "magnetic_order": "none"}, "run_times": {"this_property": ["Our DFT code, r²SCAN single point with Bader charges (8 atoms, 800 k-points): 25 s on 4 vCPUs (AMD EPYC)."]}}